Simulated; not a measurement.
{"formula": "Rh2MnSb", "space_group": "I4/mmm", "property": "plasma frequency and Fermi velocity", "method": {"name": "r²SCAN", "program": "The DFT code and BoltzTraP2 26.3.1", "known_error": "In our tests on 28 metals, its plasma frequencies missed the measured ones by 13% in the median and were mostly too high, most of all in the magnets Fe and FeSn, at 1.7 and 2.6 times the measured."}, "notes": ["BoltzTraP2 interpolated the bands from 301 irreducible k-points. The sums over the Fermi surface are at 300 K, without spin–orbit coupling. The plasma frequency is Drude's, unscreened. All electrons are taken to have one mean free path λ, which isn't calculated. Correlations that make electrons heavier are left out.", "These are the figures of the magnetic order that is given, and can change much with that order.", "The remaining notes are on the crystal's structure and ground state.", "r²SCAN can give a metal moments that are too large, or that the real one lacks, and can choose the wrong order."], "structure": {"cell": {"a": 4.158, "c": 7.078}, "sites": [["Rh", "4d", 0, 0.5, 0.25], ["Mn", "2a", 0, 0, 0], ["Sb", "2b", 0, 0, 0.5]], "relaxed_in": "r²SCAN", "starting_structure": "a calculated one from the Materials Cloud three-dimensional crystals database, as copied in the data set Massive Atomic Diversity"}, "values": {"plasma_frequency_eV": 5.45, "rms_fermi_velocity_1e5_m_per_s": 7.39, "resistivity_times_mean_free_path_1e-16_ohm_m2": 12.8, "lowest_plasma_frequency_eV": 4.09, "highest_plasma_frequency_eV": 7.47, "resistivity_times_mean_free_path_along_best_axis_1e-16_ohm_m2": 6.67, "resistivity_times_mean_free_path_along_worst_axis_1e-16_ohm_m2": 23.8, "spin_polarisation_of_current_percent": 29}, "ground_state": {"method": "r²SCAN", "program": "dft", "energy_above_hull_meV_per_atom": 29, "magnetic_order": "ferromagnetic"}, "notes_on_the_results": {"notes": ["The plasma frequency is 4.09 eV in the ab plane and 7.47 along c, with a root mean square of 5.45.", "The resistivity times λ is 23.8 × 10⁻¹⁶ Ω m² in the ab plane and 6.67 along c, with a harmonic mean of 12.8.", "The mean plasma frequency is 4.38 eV for the majority spin and 3.26 eV for the minority spin, which add in squares. In these sums the two spins have 0.17 and 0.15 states per eV and atom, with root-mean-square velocities of 8.15 and 6.42 × 10⁵ m/s. With one relaxation time, the current's spin polarisation is 29%, in favour of the majority spin."]}, "run_times": {"this_property": ["r²SCAN single point with band energies, 3 runs (4 atoms, 3,456 k-points, spin-polarised): from 9 s (bands at 114 k-points) to 12 s (bands at 320 k-points) on 16 vCPUs (AMD EPYC), summing to 31 s.", "BoltzTraP2, band interpolation and Boltzmann transport, 2 runs (4 atoms): 13 s (8 bands, 114 irreducible k-points) and 16 s (9 bands, 301 irreducible k-points) on 4 vCPUs (AMD EPYC).", "Together these used 10 vCPU-minutes."]}}